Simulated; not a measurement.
{"formula": "MnPd5", "space_group": "P-62m", "property": "surface energy and work function", "of": {"face": "(1 0 -1 1)", "termination": "half a plane of Mn, with Pd at 0.51 Å beneath it as cut"}, "method": {"name": "r²SCAN on a slab", "program": "dft", "known_error": "In our r²SCAN tests on four faces of Fe and Ni, work functions were 0.25 to 1.0 eV too low, and Fe's mean surface energy matched measurement; other magnets' are untested."}, "notes": ["The slab was started in the crystal's magnetic order, and no other was tried at the face.", "The surface stress is rough: in our test on one face of a metal, it went from 0.8 to 1.9 N/m with the mesh and the thickness.", "The moments are sizes, for each element's outermost atoms, however deep those lie. Each is within a sphere whose radius is about 0.4 of its atom's shortest bond, so a change in that bond at the face changes the value by that alone.", "The cut leaves half of one plane on each side, and a face that ends in a whole plane can have very different values.", "The cut breaks 37.4 Pd–Pd (2.76 to 2.77 Å) and 20.4 Mn–Pd (2.76 to 2.77 Å) bonds per nm², for the two new faces together.", "The slab is bare and stoichiometric. A learned potential (PET-OMat) chose its cut and starting positions, from which r²SCAN relaxed it. A reconstruction may have been missed, and no other thickness was tried.", "The remaining notes are on the crystal's structure and ground state.", "r²SCAN can give a metal moments that are too large, or that the real one lacks, and can choose the wrong order."], "structure": {"cell": {"a": 4.799, "c": 4.501}, "sites": [["Mn", "1a", 0, 0, 0], ["Pd", "2c", "1/3", "2/3", 0], ["Pd", "3g", 0.3333, 0, 0.5]], "relaxed_in": "r²SCAN", "starting_structure": "a calculated one from the Open Quantum Materials Database", "slab": {"atoms": 48, "thickness_A": 12.2, "surface_cell": {"a": 4.8, "b": 12.25, "gamma": 90.0}}}, "values": {"surface_energy_J_per_m2": 1.81, "work_function_eV": 4.54, "tensile_surface_stress_averaged_over_directions_N_per_m": 1.4, "outer_atoms_move_out_from_slab_middle_A": {"Mn": -0.25}, "moment_within_spheres_of_topmost_atoms_μB": {"Mn": 4.26}, "their_moment_within_spheres_in_the_crystal_μB": {"Mn": 4.23}}, "ground_state": {"method": "r²SCAN", "program": "dft", "energy_above_hull_meV_per_atom": 30, "magnetic_order": "ferromagnetic"}, "notes_on_the_results": {"notes": ["Another cut of this face gives 1.8 J/m², as the mean of its two sides.", "Another cut of this face gives 1.81 J/m², as the mean of its two sides.", "The remaining notes are on the crystal's structure and ground state.", "The crystal lies 30 meV per atom above another structure of this formula, one built by analogy with a form of FePd₅, in space group Cmmm."]}, "run_times": {"this_property": ["The learned potential PET-OMat, first guess at the structure, which DFT may not use (6 atoms): 11 s on 4 vCPUs (Intel Xeon).", "The learned potential PET-OMat, screening and relaxations of candidate slabs, 3 runs (at most 96 atoms): from 25 s (1 face) to 2.4 min (13 faces) on 16 vCPUs, summing to 3.6 min.", "r²SCAN relaxation in a fixed cell, 5 runs (spin-polarised, cell with vacuum, 4 steps): from 32 s (18 atoms, 64 k-points) to 4.3 min (48 atoms, 24 k-points) on 16 vCPUs, summing to 9.9 min.", "r²SCAN single point, 7 runs (spin-polarised): from 65 s (18 atoms, 144 k-points, cell with vacuum) to 6.6 min (48 atoms, 54 k-points, cell with vacuum) on 16 vCPUs (Intel Xeon), summing to 25 min.", "r²SCAN single point, 3 runs (6 atoms, spin-polarised): from 27 s (2,160 k-points) to 3.2 min (2,376 k-points) on 4 vCPUs (AMD EPYC), summing to 5.5 min.", "Together these used 11 vCPU-hours.", "These runs were for 5 cuts of its faces together."]}}